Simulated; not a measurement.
{"formula": "Na2ThUSe4", "space_group": "P2/m", "property": "band gap", "method": {"name": "HSE06, without phonons or spin–orbit coupling", "program": "dft", "known_error": "In our tests HSE06 left no gap in two magnets that are measured to have one of about 1 eV or more."}, "notes": ["The calculation keeps the crystal's symmetry, so it could miss a gap that needs orbitals or charges to order, or atoms to pair.", "The remaining notes are on the crystal's structure and ground state.", "A partly filled 5f shell has several states in r²SCAN, and a calculation can end in one that is up to 0.1 eV per atom above the lowest, with another gap and another ranking of the magnetic orders. In our tests, r²SCAN's volumes for metals with moments on uranium ran from 4% too small to 7% too large.", "DFT can miss strong correlation in the 5f bands of uranium, so the real states at the Fermi level may be quite different.", "r²SCAN+rVV10 can give a metal moments that are too large, or that the real one lacks, and can choose the wrong order."], "caution": "The crystal's structure or ground state is in some doubt; see the notes after the results.", "structure": {"cell": {"a": 7.168, "b": 4.159, "c": 7.433, "beta": 108.98}, "sites": [["Na", "1a", 0, 0, 0], ["Na", "1e", 0.5, 0.5, 0], ["Th", "1f", 0, 0.5, 0.5], ["U", "1g", 0.5, 0, 0.5], ["Se", "2m", 0.2476, 0, 0.7464], ["Se", "2n", 0.2513, 0.5, 0.2551]], "relaxed_in": "r²SCAN+rVV10", "starting_structure": "a calculated one from the Alexandria database"}, "values": {"band_gap_eV": 0.0}, "ground_state": {"method": "r²SCAN+rVV10", "program": "dft", "energy_above_hull_meV_per_atom": 37, "band_gap_eV": 0.0, "band_gap_with_spin_orbit_eV": 0.0, "magnetic_order": "antiferromagnetic"}, "notes_on_the_results": {"notes": ["The remaining notes are on the crystal's structure and ground state.", "The ground state's moments on uranium are the spins alone, without the orbital moments that spin–orbit coupling brings. The real moments on uranium, and their order, may be quite different, and in many such metals they vanish."]}, "run_times": {"this_property": ["HSE06 single point with band energies, 2 runs (16 atoms, 48 k-points, bands at 11 k-points, spin-polarised): 9.1 to 11 min each on 32 vCPUs (AMD EPYC).", "PBEsol+U single point, 3 runs (16 atoms, 6 k-points, spin-polarised): 5 to 15 s each on 4 vCPUs (AMD EPYC), summing to 30 s.", "PBEsol+U search for the lowest filling of the orbitals (16 atoms, 6 k-points, spin-polarised, light settings): 39 s on 4 vCPUs (AMD EPYC).", "HSE06 single point with band energies, with its SCF unconverged, 4 runs (16 atoms, 48 k-points, bands at 11 k-points, spin-polarised): 3.0 to 11 min each on 32 vCPUs, summing to 23 min.", "Together these used 23 vCPU-hours."]}}